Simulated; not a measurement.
{"step": "Ti(N(CH3)2)2N* → Ti(N(CH3)2)2* + N*", "face": "TiN(100)", "about": "Part of a network of reactions for the thermal atomic layer deposition of TiN on itself. The slab was cut from the crystal at rev-vdW-DF2's lattice (a = 4.230 Å), and is 6.4 Å thick, with its lowest 50% of atoms held and N and Ti outermost. In rev-vdW-DF2 it had the lowest surface energy of 6 endings with the film's own formula, of 6 low-index faces that aren't polar, each in its smallest cell. In rev-vdW-DF2's tests of this slab with Cl, CO and an adatom, a finer k-mesh than the energies' moved an energy of adsorption by up to 0.03 eV (1.4%), a wider cell (where the site was the same) by 0.010 eV (0.5%), and more held layers by 0.12 eV (6.2%), where the percentages are of those energies' mean size. Its low work function can bring the program's warning of density in the vacuum, but 7.5 Å more vacuum moved the energies of NH₃, NH₂ and Br by under 0.001 eV (0.1% of their binding). Vibrations are taken on a rigid slab, so by the reduced mass the stretch of a bond to one of its N, other than H's, can be a quarter or more too low.", "method": "Plane-wave PAW DFT in our DFT code. rev-vdW-DF2 made the structures and vibrations, from starts that learned potentials proposed, and r²SCAN+rVV10, optB88-vdW and RPBE are single points on those structures. optB88-vdW is close kin to rev-vdW-DF2, so their agreement shows little, and RPBE has no dispersion, so it binds large fragments too weakly. A star marks what is adsorbed. Each fragment is alone in its cell on a clean face, where a film that grows is crowded and rough. Energies are electronic, with no zero-point energy unless they say so. The slab is Ti48N48, with its lowest 48 atoms held, in a cell of 1.07 nm² by 25 Å, with a dipole correction. Its k-mesh is 2×2 shifted for structures and 3×3 for energies, which are extrapolated from a Gaussian smearing of 0.2 eV. Each energy had a search for lower electronic states. rev-vdW-DF2's also tested for a magnet, and the other methods have spin only where it found one. Wavenumbers are with the slab held still, so by the reduced mass the stretch of a bond to one of its atoms is too low, by up to about half where that atom is much the lighter. Reactants and products are each at their lowest found, and apart, from runs that aren't among those timed here. Atoms count as bonded within 1.22 times the sum of their covalent radii plus 0.1 Å, and hollows of different stacking aren't told apart.", "search": "The learned potential PET-MAD began 18 scans and 40 guesses with the bonds half made, and refined the lowest, which it also tried at 24 other places. Another learned potential climbed from 32 copies of the lowest tops. DFT tried 2 of the lowest paths, and a lower one may exist. Moves between sites and conformers are taken to be faster than the step. One calculator jumped between all these structures, which is the likely cause of any warning on its trajectory's energy.", "known_errors": ["Against 15 barriers of small molecules on Ru, Rh, Ir and NiAl, derived from measurements (three are those of functionals that match molecular beams, one of them RPBE), the mean absolute error was 0.41 eV (46% of the mean size) in rev-vdW-DF2, 0.50 (55%) in r²SCAN+rVV10, 0.35 (39%) in optB88-vdW and 0.16 (18%) in RPBE. On average rev-vdW-DF2 put the 7 from the gas 0.56 eV (77%) too low, the 5 splittings on the surface 0.29 eV (31%) too low and the 3 recombinations 0.28 eV (22%) too high. In rev-vdW-DF2, 29 differences between them of over 0.2 eV (0.87 on average) were 58% off, and 86% had the right sign. So rev-vdW-DF2 missed our pass mark (0.2 eV and 25%, with differences under 50% off and 85% right in sign). RPBE met it. Trends between faces are barely tested. No measured case had a halogen, a precursor or a large ligand, or was on Mo or a silicide.", "In all 26 whole reactions that were checked against tabulated enthalpies (of metal halides, carbonyls and RuO₄), all four methods put the way from the gaseous precursor to the film too far uphill, by a mean 1.6 to 1.9 eV a molecule (47% to 57% of the mean size). Their spread doesn't show this error, and how it's shared among the steps is unknown.", "A random 162 steps were searched again on PET-MAD alone, about three times as hard and from another seed. In rev-vdW-DF2 its top was over 0.1 eV lower (about 14% of a typical barrier) in 24, and that much higher in 11. Only 10 of the lower ones were converged saddles that lead to the products, and those were at most 0.5 eV lower.", "As a test of the program alone, VASP made r²SCAN+rVV10 single points on the same structures for 1099 steps of smaller fragments without spin. Its barriers differed from our DFT code's by a mean 0.004 eV (0.6% of their mean size), and by at most 0.03."], "outcome": "The top is a saddle that was converged on DFT's forces, with a negative curvature along its mode. DFT relaxations from its two sides gave the structures before and after it. Those could stop at 0.05 eV/Å, so either may be a shelf and no true minimum.", "top_above_the_reactants_eV": {"rev-vdW-DF2": 3.08, "r²SCAN+rVV10": 3.28, "optB88-vdW": 3.19, "RPBE": 3.17, "range": "0.20 eV, 6% of their mean size (0.20 eV without RPBE)"}, "reaction_energy_eV": {"rev-vdW-DF2": 2.9, "r²SCAN+rVV10": 3.07, "optB88-vdW": 3.0, "RPBE": 2.96, "range": "0.17 eV, 6% of their mean size (0.17 eV without RPBE)", "signs": "agree"}, "rates": {"about": "By transition-state theory, at kT/h over the highest in free energy of the top and the two sides, with no tunnelling, diffusion or count of equivalent paths. Where two fragments meet, a constant is per site, and is to be multiplied by both coverages. The adsorbate's atoms vibrate harmonically on a rigid slab, with imaginary modes and those under 50 cm⁻¹ raised to that, which understates the entropy of what is loosely bound.", "°C": [200, 300, 400], "forward": {"rev-vdW-DF2_zero_point_change_to_the_top_eV": -0.04, "rev-vdW-DF2_prefactor_over_the_top_at_300_°C_per_s": "1.0e+13", "log10_rate_constant_per_s": {"rev-vdW-DF2": [-19.4, -13.7, -9.7], "r²SCAN+rVV10": [-21.6, -15.5, -11.2], "optB88-vdW": [-20.6, -14.7, -10.5], "RPBE": [-20.4, -14.5, -10.4], "range": [2.2, 1.8, 1.5], "range_without_RPBE": [2.2, 1.8, 1.5]}}, "backward": {"rev-vdW-DF2_zero_point_change_to_the_top_eV": -0.01, "rev-vdW-DF2_prefactor_over_the_top_at_300_°C_per_s": "2.2e+12", "log10_rate_constant_per_s": {"rev-vdW-DF2": [10.5, 10.8, 11.0], "r²SCAN+rVV10": [10.1, 10.5, 10.8], "optB88-vdW": [10.3, 10.7, 11.0], "RPBE": [10.1, 10.5, 10.8], "range": [0.4, 0.3, 0.2], "range_without_RPBE": [0.4, 0.3, 0.2]}}}, "in_rev-vdW-DF2": {"apart": {"Ti(N(CH3)2)2N*": "Ti to 1 N and 4 Ti; N to 1 Ti (×3)", "Ti(N(CH3)2)2*": "Ti to 1 N and 4 Ti; N to 1 Ti (×2)", "N*": "N to 1 N and 2 Ti"}, "along_the_path": {"before": {"eV_against_the_top_on_the_structures_mesh": -0.85, "parting_Ti1–N20_Å": 1.9, "bonded": "Ti to 1 N and 4 Ti; N to 1 Ti; N to 1 N and 2 Ti"}, "top": {"eV_against_the_top_on_the_structures_mesh": 0.0, "parting_Ti1–N20_Å": 3.05, "bonded": "Ti to 1 N and 4 Ti; N to 1 Ti (×2); N to 1 N and 2 Ti"}, "after": {"eV_against_the_top_on_the_structures_mesh": -0.03, "parting_Ti1–N20_Å": 3.38, "bonded": "Ti to 1 N and 4 Ti; N to 1 Ti (×2); N to 1 N and 2 Ti"}}, "at_the_top": {"bonds_to_the_slab_Å": {"Ti1–N(s)": [1.88], "Ti1–Ti(s)": [2.9, 2.92, 2.94, 3.03], "N6–Ti(s)": [2.34], "N15–Ti(s)": [2.38], "N20–N(s)": [1.41], "N20–Ti(s)": [2.02, 2.05]}, "own_bonds_Å": {"Ti1–N6": 2.06, "C2–N6": 1.47, "N6–C7": 1.47, "Ti1–N15": 2.07, "C11–N15": 1.47, "N15–C16": 1.47}, "bader_charge_e": -0.69, "bader_charges_e": {"Ti1": 1.4, "C2": 0.3, "N6": -1.18, "C7": 0.32, "C11": 0.32, "N15": -1.18, "C16": 0.28, "N20": -0.81}, "work_function_eV": {"clean": 3.17, "with_it": 3.02}, "d_band_centre_of_the_bonded_atoms_when_clean_eV": 0.79, "moment_of_the_cell_μB": 0.32, "largest_move_of_a_slab_atom_Å": 0.22, "wavenumbers_cm-1": "86i 77 90 95 112 119 135 173 201 225 233 247 257 266 277 299 327 361 372 394 437 497 515 658 896 907 1019 1024 1060 1064 1090 1100 1110 1113 1201 1202 1369 1371 1391 1394 1410 1411 1424 1431 1438 1446 1452 1458 2799 2821 2824 2844 2881 2886 2887 2890 2986 2989 2993 3010", "structure_Å": "Ti1 0.00 0.00 1.88; C2 -1.54 2.33 2.94; H3 -2.35 1.69 2.55; H4 -1.49 2.22 4.04; H5 -1.83 3.39 2.74; N6 -0.26 2.00 2.31; C7 0.79 2.82 2.93; H8 0.61 3.90 2.74; H9 0.80 2.68 4.03; H10 1.77 2.56 2.53; C11 2.07 -1.96 2.89; H12 2.05 -1.86 4.00; H13 2.71 -1.16 2.49; H14 2.56 -2.94 2.67; N15 0.72 -1.89 2.33; C16 -0.08 -2.94 2.99; H17 -1.12 -2.90 2.65; H18 0.35 -3.94 2.77; H19 -0.06 -2.82 4.09; N20 -2.23 -1.94 1.12; Ti(s) -0.32 2.22 -0.02; Ti(s) -2.13 -0.32 -0.07; Ti(s) 0.67 -2.09 -0.04; Ti(s) 2.24 0.52 -0.10; N(s) 0.06 0.04 0.00; Ti(s) -3.67 -2.81 -0.06; N(s) -1.48 -2.47 0.05"}}, "doubts": ["Some of these results are doubtful; see the notes after them."], "notes_on_the_results": {"doubts": ["The top had the program's warning on its electronic state: unconfirmed state."]}, "run_times": ["a search for a fragment's poses with the learned potential PET-MAD (116 atoms): 1,100 s on 16 vCPUs (AMD EPYC).", "a search for a step's saddles with the learned potential PET-MAD (116 atoms): 739 s on 16 vCPUs (AMD EPYC).", "rev-vdW-DF2 search for a saddle and its ends in our DFT code, with the learned potential PET-MAD choosing the steps (116 atoms): 2,030 s on 16 vCPUs (Intel Xeon).", "rev-vdW-DF2 relaxation of a slab in our DFT code (96 atoms): 72 s on 16 vCPUs (Intel Xeon).", "rev-vdW-DF2 single point on a slab in our DFT code, with a search for lower electronic states, 2 runs (96 atoms): 53 to 339 s each on 16 vCPUs (AMD EPYC, Intel Xeon).", "r²SCAN+rVV10 single point on a slab in our DFT code, with a search for lower electronic states (96 atoms): 141 s on 16 vCPUs (AMD EPYC).", "optB88-vdW single point on a slab in our DFT code, with a search for lower electronic states (96 atoms): 53 s on 16 vCPUs (AMD EPYC).", "RPBE single point on a slab in our DFT code, with a search for lower electronic states (96 atoms): 125 s on 16 vCPUs (Intel Xeon).", "searches for saddles and their ends with a learned potential, and not DFT (116 atoms): 22 s on one shared H100.", "rev-vdW-DF2 single point on a slab in our DFT code, with a search for lower electronic states (116 atoms): 231 s on 32 vCPUs (AMD EPYC).", "r²SCAN+rVV10 single point on a slab in our DFT code, with a search for lower electronic states (116 atoms): 378 s on 32 vCPUs (AMD EPYC).", "optB88-vdW single point on a slab in our DFT code, with a search for lower electronic states (116 atoms): 1,005 s on 32 vCPUs (Intel Xeon).", "RPBE single point on a slab in our DFT code, with a search for lower electronic states (116 atoms): 229 s on 32 vCPUs (AMD EPYC).", "rev-vdW-DF2 force constants of an adsorbate by finite differences in our DFT code, 4 runs (116 atoms): 752 to 1,601 s each on 16 vCPUs (AMD EPYC, Intel Xeon)."]}